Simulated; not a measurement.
{"material": "amorphous SiO₂/largely crystalline HfO₂ with an oxide layer of 75% Eu and 25% U", "family": "dipole layers between amorphous silica and largely crystalline hafnia", "design": {"dopant": "Eu", "codopant": "U", "share": 25}, "added_cations_1e14_per_cm2": {"Eu": 5.44, "U": 1.81}, "method": "Learned potentials made this structure. NEP89 quenched the two films, and PET-MAD relaxed them, and then, with every mass set to 25 u, melted the middle of the stack at 5000 K, held it at 3200 K for 4.5 ps, cooled it to 1400 K in 9 ps and then to 100 K, and relaxed it. r²SCAN in VASP at 420 eV (PAW, Γ point, dipole correction) then relaxed it for up to 12 steps, towards 0.12 eV/Å. Atoms tagged 0 stayed where the potentials put them, and those tagged 2 moved as one body. A threshold shift is the vacuum step of a blank, which is the same stack with a layer of HfO₂, less this stack's. The learned potential is poor for open 4f shells, so it melted Y in place of Eu, and only the DFT relaxation tells the two apart. There Eu is trivalent, with its 4f electrons held in the core, so their levels are left out of the gap. Our DFT code has no PAW file of Eu, Gd or Yb with 4f in the core, so VASP calculated these cells. The undoped ones are our DFT code's.", "check_against_measurements": "This method missed its check: for six elements, differences between mean shifts were 0.32 V off, where 0.25 was allowed and predicting no change gives 0.44. That supports a large change's direction, and not its size. The other quantities are unchecked. No measured shift was compared for Eu. No measured shift was compared for U.", "limits": "There is no silicon channel, gate metal or fixed charge, and the layer was put at the interface by hand. The potentials have no explicit long-range electrostatics. PET-MAD's energies favour large dipoles more than r²SCAN's do, so it probably exaggerates differences between layers. The slab's free faces can set its gap. The melt's height is fixed by an assumed volume for each oxide, which the added thickness mostly repeats.", "note": "This is one small glass. Its step scatters from glass to glass by 0.6 to 1.2 V, depending on the layer, so only the mean of many is a prediction. A state's shares are of its weight inside VASP's PAW spheres, and another division would give other shares.", "zero_of_the_shifts": "The blank only adds HfO₂ to HfO₂, which should shift nothing, yet its vacuum step lies 0.26 ± 0.05 V from that of the stack with no layer, for an unknown cause. So the zero of these shifts is unsure by about that much, and those from the blank were mostly more negative than the measured ones.", "threshold_shift_of_all_cells_V": {"mean": -0.337, "standard_error": 0.071, "cells": 123, "mean_from_the_stack_with_no_layer": -0.099}, "r2SCAN": {"vacuum_step_hafnia_less_silica_eV": -0.581, "slab_gap_eV": 0.679, "highest_filled_state_shares": {"O": 0.91, "Si": 0.0, "Hf": 0.09, "Eu": 0.0, "U": 0.0}, "lowest_empty_state_shares": {"O": 0.02, "Si": 0.0, "Hf": 0.0, "Eu": 0.0, "U": 0.98}, "threshold_shift_V": -1.064, "largest_force_left_eV_per_angstrom": 0.228, "dopants": {"Eu": {"effective_coordination_number": 5.45, "oxygen_bond_angstrom": 2.326, "share_of_its_oxygens_on_Si": 0.33, "share_of_its_oxygens_on_Hf": 0.54}, "U": {"effective_coordination_number": 4.02, "oxygen_bond_angstrom": 1.969, "share_of_its_oxygens_on_Si": 0.3, "share_of_its_oxygens_on_Hf": 0.3}}, "Si_O_Si_bridges": 43, "oxygens_on_one_Si": 10, "O_O_bonds": 0}, "structure_from_the_learned_potentials": {"cell_angstrom": [10.5, 10.5, 29.0], "elements": "O Si Si O O Si Si O O Si O O Si O O O O O Si O O O O O O O O O Si O O Si O O O Si Si O O O Si O O O Si O O Si O O Si Si Si O Si O O O O Si O O Si Si Si O Si Si O O O O O O Hf O Hf Hf O O O O Hf Hf O Hf O O O O O O Hf Hf O O Hf Hf O O Hf O O Hf Hf O O O O Hf Hf O O Hf O O Hf O O O O O Hf O O Hf O Hf O Hf O O O O Hf O O O Hf O O O O Hf O Eu O O Eu O O U U O O Eu O Eu Eu O O O O O O Eu O", "tags": "01110100000101101000111101010101000000001111011110100011100101011101100111221122212122111222121122112212222111121121112212121211122222121122112111111111111111111111111", "positions_angstrom": [[0.079, 10.281, 7.545], [8.195, 4.296, 10.536], [6.718, 5.429, 12.828], [4.315, 5.598, 9.466], [1.404, 2.57, 7.342], [6.894, 3.047, 8.985], [5.028, 10.358, 6.91], [2.867, 2.865, 5.231], [10.083, 4.404, 7.565], [9.795, 4.608, 5.954], [2.537, 8.238, 8.314], [1.009, 3.764, 9.741], [1.362, 2.436, 5.72], [8.549, 8.36, 11.376], [4.159, 0.266, 10.751], [9.0, 10.304, 5.386], [6.484, 7.552, 9.787], [5.268, 10.115, 8.489], [1.043, 3.939, 8.141], [8.203, 4.44, 5.602], [8.542, 9.189, 8.974], [5.892, 4.642, 13.957], [1.876, 1.189, 11.415], [0.495, 8.6, 10.23], [4.459, 1.349, 6.606], [10.357, 10.199, 12.155], [0.972, 0.906, 5.33], [4.105, 7.78, 10.945], [0.024, 10.211, 5.908], [10.209, 3.806, 14.465], [4.045, 9.175, 6.377], [3.29, 0.659, 12.067], [6.815, 3.069, 7.386], [0.403, 8.743, 5.387], [2.076, 5.134, 7.747], [9.358, 0.05, 8.598], [3.682, 5.298, 7.968], [0.218, 3.483, 5.193], [10.279, 6.094, 5.504], [7.656, 1.917, 5.267], [5.154, 6.717, 10.323], [10.477, 7.82, 13.011], [7.613, 4.284, 12.082], [10.156, 2.331, 12.094], [0.621, 7.326, 6.127], [6.858, 4.614, 9.588], [4.191, 1.684, 12.93], [5.484, 0.406, 9.878], [6.734, 10.139, 10.58], [2.228, 7.192, 5.916], [10.148, 8.657, 11.644], [4.264, 2.882, 6.078], [7.805, 0.562, 6.132], [8.265, 0.832, 7.677], [0.267, 1.044, 11.301], [5.83, 1.982, 9.592], [8.318, 2.821, 9.818], [6.435, 10.212, 6.127], [4.238, 3.925, 7.335], [0.633, 5.075, 10.675], [4.31, 6.599, 7.215], [1.323, 6.319, 9.895], [3.308, 7.849, 6.925], [9.861, 2.408, 13.701], [1.148, 7.671, 9.029], [10.068, 0.817, 9.844], [7.058, 3.302, 5.815], [7.521, 8.77, 10.166], [1.088, 4.999, 12.173], [5.545, 3.432, 5.198], [0.199, 7.421, 7.711], [8.268, 1.959, 13.899], [1.286, 7.079, 19.453], [3.72, 6.16, 17.664], [4.039, 3.655, 22.281], [0.157, 3.658, 23.756], [5.204, 8.693, 19.729], [1.976, 7.002, 17.454], [5.455, 5.41, 21.798], [2.925, 5.405, 21.993], [2.599, 0.154, 23.804], [4.143, 10.383, 20.046], [6.703, 1.904, 23.382], [10.448, 5.533, 19.559], [8.176, 5.406, 21.993], [6.704, 8.904, 23.382], [9.645, 1.364, 17.843], [1.544, 0.167, 19.814], [7.053, 2.007, 19.144], [7.848, 7.154, 23.805], [5.408, 3.658, 23.753], [5.452, 1.908, 21.796], [6.02, 9.048, 16.308], [1.454, 8.903, 23.383], [4.971, 2.804, 15.629], [4.045, 3.869, 20.151], [1.454, 5.404, 23.384], [4.04, 7.156, 22.282], [5.666, 4.515, 17.681], [5.526, 9.302, 12.928], [1.454, 1.904, 23.381], [0.158, 0.158, 23.755], [7.424, 7.707, 16.648], [9.291, 3.655, 22.281], [9.29, 7.157, 22.282], [0.157, 7.16, 23.758], [0.203, 1.909, 21.798], [1.844, 2.06, 18.051], [9.534, 0.245, 20.196], [8.074, 7.456, 18.626], [4.786, 5.429, 19.379], [2.926, 8.904, 21.993], [10.071, 3.596, 19.946], [6.173, 2.602, 17.49], [7.849, 0.154, 23.804], [1.842, 9.01, 17.957], [8.067, 0.408, 18.825], [2.725, 0.484, 15.967], [2.598, 7.152, 23.806], [2.925, 1.907, 21.992], [0.788, 5.302, 17.655], [8.175, 8.906, 21.993], [3.044, 0.158, 18.383], [2.6, 3.654, 23.807], [3.981, 7.173, 20.18], [9.289, 0.156, 22.28], [4.643, 9.194, 17.756], [3.03, 2.384, 16.364], [9.458, 8.974, 18.262], [4.039, 0.156, 22.28], [5.407, 0.159, 23.754], [0.205, 5.41, 21.799], [8.176, 1.906, 21.992], [5.407, 7.158, 23.757], [0.429, 8.94, 19.624], [0.204, 8.908, 21.797], [7.835, 2.93, 16.374], [7.486, 9.468, 14.705], [6.704, 5.404, 23.383], [5.454, 8.908, 21.798], [7.076, 9.247, 19.291], [4.34, 1.677, 17.765], [7.85, 3.654, 23.806], [0.357, 1.797, 19.468], [1.795, 7.497, 15.511], [4.615, 5.274, 15.788], [6.328, 6.851, 19.31], [7.502, 6.643, 13.534], [6.02, 2.446, 13.792], [8.807, 5.6, 18.285], [2.868, 9.816, 12.985], [4.338, 7.971, 13.065], [8.748, 7.885, 14.686], [6.967, 0.326, 16.951], [2.665, 4.259, 15.522], [1.445, 9.743, 14.751], [5.671, 6.082, 11.774], [9.441, 4.38, 16.561], [1.232, 5.607, 14.176], [0.183, 1.248, 14.551], [5.003, 7.724, 15.164], [9.931, 9.267, 15.511], [9.486, 5.234, 10.517], [3.314, 6.448, 13.453], [9.693, 6.268, 15.308], [8.8, 0.769, 15.741], [9.385, 7.223, 20.194]]}, "structure_after_r2SCAN": {"cell_angstrom": [10.5, 10.5, 29.0], "elements": "O Si Si O O Si Si O O Si O O Si O O O O O Si O O O O O O O O O Si O O Si O O O Si Si O O O Si O O O Si O O Si O O Si Si Si O Si O O O O Si O O Si Si Si O Si Si O O O O O O Hf O Hf Hf O O O O Hf Hf O Hf O O O O O O Hf Hf O O Hf Hf O O Hf O O Hf Hf O O O O Hf Hf O O Hf O O Hf O O O O O Hf O O Hf O Hf O Hf O O O O Hf O O O Hf O O O O Hf O Eu O O Eu O O U U O O Eu O Eu Eu O O O O O O Eu O", "tags": "01110100000101101000111101010101000000001111011110100011100101011101100111221122212122111222121122112212222111121121112212121211122222121122112111111111111111111111111", "positions_angstrom": [[0.079, 10.281, 7.545], [8.163, 4.335, 10.526], [6.482, 5.365, 12.765], [4.288, 5.565, 9.446], [1.404, 2.57, 7.342], [6.87, 3.063, 8.986], [5.028, 10.358, 6.91], [2.867, 2.865, 5.231], [10.083, 4.404, 7.565], [9.795, 4.608, 5.954], [2.537, 8.238, 8.314], [0.987, 3.737, 9.728], [1.362, 2.436, 5.72], [8.47, 8.355, 11.363], [4.128, 0.312, 10.738], [9.0, 10.304, 5.386], [6.426, 7.579, 9.757], [5.268, 10.115, 8.489], [1.043, 3.939, 8.141], [8.203, 4.44, 5.602], [8.526, 9.185, 8.955], [5.608, 4.561, 13.83], [1.814, 1.147, 11.426], [0.448, 8.564, 10.237], [4.459, 1.349, 6.606], [10.321, 10.14, 12.186], [0.972, 0.906, 5.33], [3.994, 7.781, 10.828], [0.024, 10.211, 5.908], [9.855, 3.806, 14.424], [4.045, 9.175, 6.377], [3.224, 0.593, 12.062], [6.815, 3.069, 7.386], [0.403, 8.743, 5.387], [2.076, 5.134, 7.747], [9.358, 0.05, 8.598], [3.682, 5.298, 7.968], [0.218, 3.483, 5.193], [10.279, 6.094, 5.504], [7.656, 1.917, 5.267], [5.084, 6.738, 10.247], [10.359, 7.718, 12.981], [7.595, 4.411, 12.071], [10.074, 2.287, 12.089], [0.621, 7.326, 6.127], [6.84, 4.641, 9.552], [4.056, 1.551, 13.042], [5.455, 0.433, 9.87], [6.731, 10.182, 10.541], [2.228, 7.192, 5.916], [10.075, 8.602, 11.642], [4.264, 2.882, 6.078], [7.805, 0.562, 6.132], [8.265, 0.832, 7.677], [0.213, 1.002, 11.324], [5.788, 2.005, 9.564], [8.276, 2.833, 9.853], [6.435, 10.212, 6.127], [4.238, 3.925, 7.335], [0.611, 5.052, 10.647], [4.31, 6.599, 7.215], [1.322, 6.302, 9.891], [3.308, 7.849, 6.925], [9.67, 2.384, 13.664], [1.144, 7.662, 9.036], [10.035, 0.789, 9.863], [7.058, 3.302, 5.815], [7.474, 8.79, 10.133], [1.045, 4.894, 12.138], [5.545, 3.432, 5.198], [0.199, 7.421, 7.711], [8.107, 1.866, 13.793], [0.733, 7.224, 19.382], [3.333, 6.198, 17.573], [3.402, 3.76, 22.054], [-0.48, 3.763, 23.529], [4.617, 8.774, 19.541], [1.589, 7.06, 17.467], [4.818, 5.515, 21.571], [2.288, 5.51, 21.766], [1.962, 0.259, 23.577], [3.56, 10.444, 19.857], [6.066, 2.009, 23.155], [9.931, 5.657, 19.398], [7.539, 5.511, 21.766], [6.067, 9.009, 23.155], [9.03, 1.582, 17.678], [0.94, 0.251, 19.632], [6.456, 1.957, 19.012], [7.211, 7.259, 23.578], [4.771, 3.763, 23.526], [4.815, 2.013, 21.569], [5.562, 9.169, 16.398], [0.817, 9.008, 23.156], [4.416, 2.964, 15.64], [3.415, 3.983, 19.952], [0.817, 5.509, 23.157], [3.404, 7.26, 22.056], [5.304, 4.611, 17.704], [5.506, 9.164, 12.675], [0.817, 2.009, 23.154], [-0.479, 0.263, 23.528], [6.919, 7.647, 16.444], [8.654, 3.76, 22.054], [8.653, 7.262, 22.055], [-0.48, 7.265, 23.531], [-0.434, 2.014, 21.571], [1.201, 2.137, 17.853], [8.912, 0.345, 19.972], [7.517, 7.47, 18.413], [4.341, 5.497, 19.31], [2.289, 9.009, 21.766], [9.504, 3.707, 19.655], [5.568, 2.688, 17.417], [7.212, 0.259, 23.577], [1.208, 9.09, 17.796], [7.521, 0.461, 18.569], [2.347, 0.492, 15.939], [1.962, 7.257, 23.579], [2.288, 2.012, 21.765], [0.376, 5.42, 17.594], [7.538, 9.011, 21.766], [2.449, 0.22, 18.203], [1.963, 3.759, 23.58], [3.408, 7.275, 19.947], [8.652, 0.261, 22.053], [3.946, 9.216, 17.588], [2.487, 2.441, 16.259], [8.827, 9.108, 18.052], [3.402, 0.261, 22.054], [4.77, 0.264, 23.527], [-0.432, 5.515, 21.572], [7.539, 2.011, 21.765], [4.77, 7.263, 23.53], [-0.168, 9.043, 19.426], [-0.433, 9.013, 21.57], [7.143, 3.038, 16.125], [7.207, 9.443, 14.642], [6.067, 5.509, 23.156], [4.817, 9.013, 21.572], [6.323, 9.31, 18.507], [3.739, 1.809, 17.727], [7.213, 3.759, 23.579], [-0.208, 1.894, 19.338], [1.486, 7.45, 15.53], [4.166, 5.332, 15.655], [5.87, 6.996, 19.352], [7.008, 6.693, 13.541], [5.844, 2.374, 14.05], [8.333, 5.686, 18.075], [2.786, 9.701, 12.887], [4.243, 7.911, 12.956], [8.333, 7.842, 14.642], [6.383, 0.536, 16.588], [2.188, 4.306, 15.454], [1.26, 9.585, 14.642], [5.508, 6.028, 11.666], [9.002, 4.15, 16.589], [0.86, 5.646, 14.132], [0.007, 1.284, 14.573], [4.585, 8.036, 15.069], [9.64, 9.161, 15.36], [9.471, 5.247, 10.462], [3.15, 6.45, 13.492], [9.216, 6.248, 15.244], [8.553, 0.639, 15.622], [8.813, 7.349, 19.971]]}, "run_times": ["melt and quench of 2 cells with the learned potential PET-MAD, 64 runs (167 atoms): 3,577 to 6,317 s each on 4 vCPUs (AMD EPYC, Intel Xeon).", "r²SCAN relaxation in VASP, 128 runs (167 atoms): 1,064 to 16,756 s each on 16 vCPUs (AMD EPYC, Intel Xeon).", "HSE06 single point in VASP, 4 runs (167 atoms): 1,799 to 2,546 s each on 16 vCPUs (AMD EPYC)."]}